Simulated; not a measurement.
{"formula": "Tl2Cu3RuF12", "space_group": "C2/m", "property": "relaxed structure and formation energy", "method": {"name": "r²SCAN", "program": "our DFT code", "known_error": "On oxides and halides in our tests, it missed measured formation enthalpies by 0.07 eV per atom and volumes by 1% on average. Its competing phases and elements may have used any of our builds. Put on one zero, their energies agreed within 0.13 meV per atom in nine of ten, but about one magnetic run in fifty ended in another state."}, "notes": ["The values with spin–orbit coupling rest on a further run, with no atom moved and the spins started along c. All the others leave it out. In our tests on six compounds, our DFT code and VASP differed by 0.01 eV per atom on average in the coupling's effect on the formation energy.", "The hull is built from a list of measured and predicted phases of these elements, in the same method. Most of those were relaxed by a learned potential and then loosely by DFT, which in a few left the potential's cell as it was.", "In our tests the cohesive energies of 22 transition metals missed by 0.4 eV per atom on average, and a compound carries its elements' errors in proportion.", "Without spin–orbit coupling, which lowers free atoms of Tl, Pb, Bi and Po, the cohesive energy is too high.", "A label such as Cu1 counts that element's sites, in the structure's order.", "The formation energy is relative to hcp Tl, fcc Cu, hcp Ru and F₂ molecules.", "Our list of phases has no other structure of this formula, so none was compared.", "The magnetic orders were compared without spin–orbit coupling, which is strong on Ru, and can change which is lowest.", "r²SCAN can choose the wrong magnetic order, or give one to a crystal that really has none."], "caution": "Some of these results are doubtful; see the notes after them.", "structure": {"cell": {"a": 12.132, "b": 7.094, "c": 7.777, "beta": 122.11}, "sites": [["Tl", "4i", 0.3631, 0, 0.6961], ["Cu", "2a", 0, 0, 0], ["Cu", "4e", 0.25, 0.25, 0], ["Ru", "2c", 0, 0, 0.5], ["F", "4i", 0.0809, 0, 0.3411], ["F", "4i", 0.3173, 0, 0.0426], ["F", "8j", 0.1233, 0.1939, 0.0638], ["F", "8j", 0.1225, 0.1945, 0.6591]], "relaxed_in": "r²SCAN", "before_relaxation": {"source": "a calculated one from the Alexandria database", "space_group": "R-3m", "cell": {"a": 7.108, "c": 20.335}, "sites": [["Tl", "6c", 0, 0, 0.4022], ["Cu", "9d", 0.5, 0, 0.5], ["Ru", "3a", 0, 0, 0], ["F", "18h", 0.1304, 0.8696, 0.9466], ["F", "18h", 0.1348, 0.8652, 0.1901]]}}, "values": {"formation_energy_eV_per_atom": -1.931, "energy_above_hull_meV_per_atom": 19, "cohesive_energy_eV_per_atom": 3.75, "band_gap_eV": 0.43, "gap_is_direct": false, "least_direct_gap_eV": 0.45, "density_g_per_cm3": 5.44, "volume_Å3_per_atom": 15.75, "magnetic_order": "ferrimagnetic", "kind_of_order_is_decided_in_this_method": true, "net_moment_μB_per_formula_unit": 3.0, "formation_energy_with_spin_orbit_eV_per_atom": -1.909, "band_gap_with_spin_orbit_eV": 0.43, "dimensions_of_bonding": 3, "is_polar": false, "nearest_neighbours_Å": {"Cu–F": 1.89, "Ru–F": 1.92, "Tl–F": 2.81}, "neighbours": {"Tl": "7 F at 2.81 to 3.28 Å [6 more F at 3.59 to 3.65 Å]", "Cu1 and Cu2": "6 F (4 at 1.89 to 1.91 and 2 at 2.28 to 2.29 Å) [CuF₆ octahedron, uneven bonds, angles 83 to 97°]", "Ru": "6 F (4 at 1.92 and 2 at 1.94 Å) [RuF₆ octahedron, angles 86 to 94°]", "F1 and F4": "1 Ru at 1.92 to 1.94 Å, 1 Cu at 2.28 to 2.29 Å (Ru–F–Cu 133°) and 1 Tl at 3.05 to 3.10 Å", "F2": "2 Cu at 1.91 Å (137° apart) and 2 Tl at 3.03 and 3.28 Å", "F3": "2 Cu at 1.89 Å (136° apart) and 1 Tl at 2.81 Å"}, "shortest_distances_of_other_pairs_Å": {"Cu–Cu": 3.51, "Tl–Cu": 3.75, "Tl–Ru": 3.82, "Cu–Ru": 3.86}, "lowest_mixture_of_other_formulas": [{"formula": "CuF2", "space_group": "P2_1/c", "share_of_atoms": 0.5, "formation_energy_eV_per_atom": -1.833, "structure_is_from": "the Materials Project"}, {"formula": "Tl2RuF6", "space_group": "P-3m1", "share_of_atoms": 0.5, "formation_energy_eV_per_atom": -2.069, "structure_is_from": "OQMD"}], "energy_above_that_mixture_meV_per_atom": 19}, "notes_on_the_results": {"notes": ["DFT reaches this structure both by itself and after a learned potential has taken the relaxation's first steps. No distortion of lower symmetry was looked for, except any that an order of spins or orbitals brings, so the crystal may be unstable against one.", "The crystal's relaxation began in space group R-3m with 18 atoms in the primitive cell, and didn't keep that symmetry.", "Through its 7 F, Tl shares faces with 2 Cu and 1 Ru, an edge with 1 Tl, and corners with 5 Cu. Through its 6 F, Cu1 shares corners with 6 Tl, 4 Cu (Cu–F–Cu 136°) and 2 Ru. Through its 6 F, Cu2 shares faces with 2 Tl, and corners with 2 Tl, 4 Cu (Cu–F–Cu 136 to 137°) and 2 Ru. Through its 6 F, Ru shares faces with 2 Tl, and corners with 6 Cu.", "The band gap is indirect, from the zone-boundary point k = (0.5, 0.5, 0) to Γ. Both edges of the gap belong to the minority spin. The least direct gap within one spin lies at Γ. Here k is in the reciprocal axes of the conventional cell.", "Spin–orbit coupling changes the gap by at most a third, and on average narrows the direct gaps by under a third of the least one, so the bands are taken not to be inverted by it.", "Without a U, the gap in r²SCAN of a compound with moments on an open d shell can be several times too narrow."]}, "run_times": {"relaxation_and_ground_state": ["The learned potential PET-MAD, first guess at the structure, which DFT may not use (18 atoms): 13 s on 4 vCPUs (AMD EPYC).", "Our DFT code, r²SCAN single point, 8 runs (18 atoms): from 14 s (50 k-points, light settings) to 37 s (50 k-points, spin-polarised, light settings) on 4 vCPUs (Intel Xeon), summing to 3.2 min.", "Our DFT code, r²SCAN single point, 7 runs (spin-polarised): from 6 s (36 atoms, 25 k-points, light settings) to 60 s (36 atoms, 32 k-points, light settings) on 16 vCPUs, summing to 3.1 min.", "Our DFT code, r²SCAN relaxation, 8 runs (spin-polarised): from 13 s (18 atoms, 200 k-points, 2 steps) to 7.7 min (36 atoms, 36 k-points, 12 steps) on 16 vCPUs, summing to 12 min.", "Our DFT code, r²SCAN single point with band energies, 3 runs (18 atoms, spin-polarised): from 7 s (48 k-points, bands at 17 k-points) to 1.7 min (200 k-points, bands at 132 k-points) on 16 vCPUs, summing to 2.4 min.", "Our DFT code, r²SCAN+SOC single point with band energies, 2 runs (18 atoms, 48 k-points): 38 s (bands at 17 k-points) and 49 s (with a search for the band edges over many further k-points) on 16 vCPUs (Intel Xeon).", "Together these used 5.3 vCPU-hours."]}}